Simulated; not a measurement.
{"material": "amorphous SiO₂/largely crystalline HfO₂ with an oxide layer of 50% Ba and 50% Tl", "family": "dipole layers between amorphous silica and largely crystalline hafnia", "design": {"dopant": "Tl", "codopant": "Ba", "share": 50}, "added_cations_1e14_per_cm2": {"Ba": 3.63, "Tl": 3.63}, "method": "Learned potentials made this structure. NEP89 quenched the two films, and PET-MAD relaxed them, and then, with every mass set to 25 u, melted the middle of the stack at 5000 K, held it at 3200 K for 4.5 ps, cooled it to 1400 K in 9 ps and then to 100 K, and relaxed it. r²SCAN at 500 eV (PAW, Γ point, dipole correction) then relaxed it for up to 12 steps, towards 0.12 eV/Å. Atoms tagged 0 stayed where the potentials put them, and those tagged 2 moved as one body. The undoped stacks' and crystalline oxides' values were calculated beforehand in the DFT code, with the same PAW files. A threshold shift is the vacuum step of a blank, which is the same stack with a layer of HfO₂, less this stack's.", "check_against_measurements": "This method missed its check: for six elements, differences between mean shifts were 0.32 V off, where 0.25 was allowed and predicting no change gives 0.44. That supports a large change's direction, and not its size. The other quantities are unchecked. No measured shift was compared for Ba. No measured shift was compared for Tl.", "limits": "There is no silicon channel, gate metal or fixed charge, and the layer was put at the interface by hand. The potentials have no explicit long-range electrostatics. PET-MAD's energies favour large dipoles more than r²SCAN's do, so it probably exaggerates differences between layers. The slab's free faces can set its gap. The melt's height is fixed by an assumed volume for each oxide, which the added thickness mostly repeats.", "note": "This is one small glass. Its step scatters from glass to glass by 0.6 to 1.2 V, depending on the layer, so only the mean of many is a prediction. A state's shares are as the DFT code divides it among the atoms, and another division would give other shares.", "zero_of_the_shifts": "The blank only adds HfO₂ to HfO₂, which should shift nothing, yet its vacuum step lies 0.26 ± 0.05 V from that of the stack with no layer, for an unknown cause. So the zero of these shifts is unsure by about that much, and those from the blank were mostly more negative than the measured ones.", "threshold_shift_of_all_cells_V": {"mean": -1.198, "standard_error": 0.087, "cells": 123, "mean_from_the_stack_with_no_layer": -0.944}, "r2SCAN": {"vacuum_step_hafnia_less_silica_eV": 0.779, "slab_gap_eV": 2.813, "highest_filled_state_shares": {"Si": 0.0, "O": 0.95, "Hf": 0.05, "Ba": 0.0, "Tl": 0.0}, "lowest_empty_state_shares": {"Si": 0.05, "O": 0.41, "Hf": 0.0, "Ba": 0.0, "Tl": 0.54}, "threshold_shift_V": -2.696, "largest_force_left_eV_per_angstrom": 0.066, "dopants": {"Ba": {"effective_coordination_number": 5.54, "oxygen_bond_angstrom": 2.674, "share_of_its_oxygens_on_Si": 0.58, "share_of_its_oxygens_on_Hf": 0.63}, "Tl": {"effective_coordination_number": 4.16, "oxygen_bond_angstrom": 2.705, "share_of_its_oxygens_on_Si": 0.95, "share_of_its_oxygens_on_Hf": 0.05}}, "Si_O_Si_bridges": 42, "oxygens_on_one_Si": 12, "O_O_bonds": 0}, "structure_from_the_learned_potentials": {"cell_angstrom": [10.5, 10.5, 29.0], "elements": "Si Si O O Si O Si O O O O O Si O O O Si O O O O Si O O Si O O O O O Si O O O O O O Si O O Si O O O Si O O O O O O Si O Si O O O Si O Si Si O Si Si Si Si Si O Si O Si O O O O Hf O Hf O O Hf O O Hf Hf Hf O Hf Hf O Hf O O O O O O O O Hf Hf O O O Hf Hf O Hf O O O O O Hf O O Hf Hf O O O Hf O O O O O Hf O O O Hf Hf O O O O Hf Hf Hf O O O O Ba O O Ba O Tl Ba Ba Tl O O Tl O Tl", "tags": "11101100101010010100111100111001100011101110011100100000011110100000011022212222111112112111122221212221221222112112221111211121112221221121212111111111111111", "positions_angstrom": [[9.225, 7.72, 11.264], [5.873, 7.186, 15.262], [9.857, 7.336, 9.792], [8.092, 8.083, 7.62], [0.109, 2.539, 9.0], [7.966, 0.77, 12.305], [3.524, 4.917, 7.646], [3.116, 3.634, 6.701], [10.219, 0.966, 9.484], [4.098, 6.416, 5.154], [3.165, 10.286, 14.28], [0.769, 2.7, 5.725], [0.188, 10.395, 10.696], [2.774, 8.664, 6.124], [2.64, 6.227, 7.287], [5.547, 1.13, 11.473], [5.498, 5.743, 5.786], [0.066, 3.479, 10.248], [1.29, 6.825, 5.198], [4.812, 10.078, 5.718], [3.978, 8.876, 10.294], [4.523, 4.668, 10.556], [9.931, 7.239, 12.59], [3.165, 0.909, 10.407], [6.309, 0.128, 5.912], [5.06, 5.32, 7.293], [2.805, 7.309, 13.25], [4.116, 5.699, 11.69], [3.539, 4.77, 9.25], [6.863, 2.955, 7.355], [2.055, 2.389, 6.681], [5.096, 2.044, 8.992], [1.421, 9.599, 9.837], [10.346, 6.828, 7.539], [1.585, 2.335, 8.239], [8.13, 5.674, 8.633], [9.453, 9.352, 11.01], [7.03, 0.558, 11.056], [4.134, 3.225, 11.166], [6.619, 6.899, 5.73], [8.564, 2.108, 16.808], [7.49, 1.408, 9.69], [5.875, 7.228, 9.581], [3.594, 10.123, 8.153], [2.75, 7.057, 5.893], [7.828, 6.813, 11.087], [6.133, 4.749, 10.226], [6.648, 9.526, 10.58], [6.418, 1.572, 5.153], [9.166, 7.465, 5.298], [6.403, 6.365, 16.578], [3.431, 10.082, 6.547], [10.021, 4.987, 5.788], [7.791, 7.989, 6.013], [2.642, 0.963, 6.183], [6.151, 4.342, 5.179], [6.517, 0.387, 7.497], [4.254, 6.836, 12.885], [0.659, 0.544, 12.062], [3.003, 9.972, 9.669], [4.493, 1.817, 10.483], [9.66, 3.036, 7.708], [7.006, 6.071, 9.864], [9.029, 7.041, 8.459], [10.364, 6.546, 5.928], [6.956, 3.012, 5.722], [6.589, 1.735, 8.383], [8.534, 3.008, 5.326], [9.867, 3.431, 6.133], [7.152, 7.909, 14.629], [5.482, 8.4, 10.679], [7.341, 9.453, 5.46], [5.962, 7.442, 23.841], [8.354, 9.19, 21.834], [3.154, 0.441, 23.788], [5.405, 7.492, 18.187], [5.633, 2.191, 22.03], [9.771, 0.437, 22.319], [5.961, 0.442, 23.841], [3.105, 9.192, 21.832], [3.018, 5.659, 19.655], [4.217, 5.884, 18.092], [9.511, 2.459, 18.136], [2.988, 2.228, 19.677], [0.417, 3.967, 18.699], [7.106, 9.19, 23.418], [9.545, 3.885, 20.258], [8.118, 2.182, 19.746], [4.52, 7.441, 22.314], [1.528, 2.375, 18.078], [2.927, 9.224, 19.796], [1.744, 0.338, 19.574], [8.16, 3.309, 15.86], [5.633, 5.69, 22.029], [3.104, 2.192, 21.832], [0.712, 0.438, 23.844], [3.104, 5.694, 21.832], [1.493, 5.557, 18.17], [8.402, 3.942, 23.793], [8.148, 5.566, 19.757], [1.858, 5.688, 23.419], [5.961, 3.942, 23.843], [0.382, 9.19, 22.031], [7.257, 1.638, 17.734], [7.107, 5.69, 23.42], [1.857, 2.189, 23.419], [9.374, 7.443, 20.104], [7.106, 2.19, 23.42], [0.712, 3.939, 23.847], [3.153, 3.941, 23.787], [4.744, 8.148, 15.969], [6.789, 6.893, 19.439], [8.354, 2.192, 21.835], [3.683, 9.894, 16.079], [4.277, 0.427, 20.226], [3.154, 7.441, 23.79], [9.77, 7.439, 22.32], [4.521, 3.942, 22.315], [1.748, 3.934, 20.126], [7.098, 3.888, 19.394], [6.838, 9.179, 18.239], [8.347, 9.299, 19.635], [0.382, 5.689, 22.032], [5.114, 6.222, 14.16], [9.43, 0.851, 16.252], [9.513, 0.512, 20.069], [0.381, 2.189, 22.034], [0.444, 0.515, 17.966], [4.23, 7.47, 20.165], [9.856, 9.226, 18.242], [0.714, 7.439, 23.844], [1.858, 9.188, 23.418], [9.77, 3.938, 22.32], [4.335, 2.005, 18.257], [8.403, 7.441, 23.794], [8.403, 0.44, 23.792], [4.188, 3.976, 20.178], [0.152, 7.237, 18.131], [4.521, 0.442, 22.316], [5.604, 0.419, 18.474], [5.632, 9.192, 22.028], [5.272, 0.48, 16.334], [8.354, 5.693, 21.834], [6.974, 0.526, 20.016], [5.597, 3.879, 17.152], [4.189, 9.291, 18.202], [5.316, 7.906, 12.204], [7.274, 10.389, 14.732], [1.778, 10.147, 16.823], [10.386, 10.043, 7.364], [8.865, 5.884, 15.128], [0.997, 8.756, 14.135], [1.235, 5.554, 11.306], [0.088, 7.333, 16.199], [9.403, 5.546, 18.154], [2.477, 1.805, 13.372], [1.727, 7.719, 19.368], [9.657, 2.591, 12.499]]}, "structure_after_r2SCAN": {"cell_angstrom": [10.5, 10.5, 29.0], "elements": "Si Si O O Si O Si O O O O O Si O O O Si O O O O Si O O Si O O O O O Si O O O O O O Si O O Si O O O Si O O O O O O Si O Si O O O Si O Si Si O Si Si Si Si Si O Si O Si O O O O Hf O Hf O O Hf O O Hf Hf Hf O Hf Hf O Hf O O O O O O O O Hf Hf O O O Hf Hf O Hf O O O O O Hf O O Hf Hf O O O Hf O O O O O Hf O O O Hf Hf O O O O Hf Hf Hf O O O O Ba O O Ba O Tl Ba Ba Tl O O Tl O Tl", "tags": "11101100101010010100111100111001100011101110011100100000011110100000011022212222111112112111122221212221221222112112221111211121112221221121212111111111111111", "positions_angstrom": [[9.278, 7.763, 11.238], [6.264, 7.499, 14.882], [9.867, 7.433, 9.745], [8.092, 8.083, 7.62], [0.116, 2.574, 8.998], [8.025, 0.815, 12.257], [3.524, 4.917, 7.646], [3.116, 3.634, 6.701], [10.204, 1.005, 9.457], [4.098, 6.416, 5.154], [3.331, 10.661, 13.794], [0.769, 2.7, 5.725], [0.185, 10.484, 10.692], [2.774, 8.664, 6.124], [2.64, 6.227, 7.287], [5.586, 1.16, 11.451], [5.498, 5.743, 5.786], [0.093, 3.559, 10.201], [1.29, 6.825, 5.198], [4.812, 10.078, 5.718], [3.987, 8.883, 10.272], [4.553, 4.68, 10.561], [10.12, 7.239, 12.459], [3.184, 0.93, 10.394], [6.309, 0.128, 5.912], [5.06, 5.32, 7.293], [2.937, 7.325, 13.306], [4.203, 5.705, 11.718], [3.565, 4.794, 9.254], [6.863, 2.955, 7.355], [2.055, 2.389, 6.681], [5.099, 2.056, 8.983], [1.422, 9.652, 9.847], [10.346, 6.828, 7.539], [1.585, 2.335, 8.239], [8.13, 5.674, 8.633], [9.495, 9.401, 11.047], [7.059, 0.587, 11.04], [4.146, 3.238, 11.159], [6.619, 6.899, 5.73], [8.884, 2.639, 16.258], [7.513, 1.44, 9.668], [5.912, 7.246, 9.57], [3.594, 10.123, 8.153], [2.75, 7.057, 5.893], [7.889, 6.826, 11.077], [6.162, 4.758, 10.226], [6.669, 9.57, 10.514], [6.418, 1.572, 5.153], [9.166, 7.465, 5.298], [6.874, 6.895, 16.277], [3.431, 10.082, 6.547], [10.021, 4.987, 5.788], [7.791, 7.989, 6.013], [2.642, 0.963, 6.183], [6.151, 4.342, 5.179], [6.517, 0.387, 7.497], [4.369, 6.868, 12.883], [0.666, 0.7, 12.007], [3.011, 9.995, 9.676], [4.511, 1.826, 10.484], [9.66, 3.036, 7.708], [7.031, 6.084, 9.878], [9.029, 7.041, 8.459], [10.364, 6.546, 5.928], [6.956, 3.012, 5.722], [6.589, 1.735, 8.383], [8.534, 3.008, 5.326], [9.867, 3.431, 6.133], [7.506, 8.047, 14.05], [5.51, 8.444, 10.64], [7.341, 9.453, 5.46], [6.305, 8.022, 23.277], [8.697, 9.77, 21.27], [3.497, 1.021, 23.224], [5.792, 8.071, 17.767], [5.976, 2.771, 21.466], [10.114, 1.018, 21.755], [6.304, 1.022, 23.277], [3.448, 9.772, 21.268], [3.362, 6.227, 19.101], [4.599, 6.468, 17.569], [9.769, 3.116, 17.568], [3.308, 2.81, 19.134], [0.742, 4.539, 18.166], [7.449, 9.77, 22.854], [9.853, 4.483, 19.702], [8.421, 2.758, 19.196], [4.863, 8.021, 21.75], [1.807, 2.912, 17.562], [3.256, 9.806, 19.252], [2.068, 0.904, 19.099], [8.462, 3.762, 15.226], [5.976, 6.27, 21.465], [3.447, 2.772, 21.268], [1.055, 1.018, 23.28], [3.447, 6.274, 21.268], [1.829, 6.119, 17.622], [8.745, 4.522, 23.229], [8.465, 6.152, 19.212], [2.201, 6.268, 22.855], [6.304, 4.522, 23.279], [0.726, 9.77, 21.467], [7.556, 2.177, 17.14], [7.45, 6.27, 22.855], [2.2, 2.769, 22.855], [9.8, 7.988, 19.566], [7.45, 2.77, 22.856], [1.055, 4.519, 23.283], [3.496, 4.521, 23.223], [5.24, 8.656, 15.429], [7.296, 7.758, 19.038], [8.697, 2.772, 21.271], [3.989, 10.3, 15.563], [4.611, 0.999, 19.65], [3.497, 8.022, 23.226], [10.113, 8.019, 21.755], [4.864, 4.522, 21.751], [2.08, 4.505, 19.58], [7.42, 4.503, 18.803], [7.18, 9.803, 17.545], [8.605, 9.813, 19.071], [0.725, 6.269, 21.468], [5.356, 6.337, 14.109], [9.812, 1.395, 15.772], [9.834, 1.12, 19.451], [0.724, 2.769, 21.47], [0.752, 1.046, 17.517], [4.621, 8.049, 19.61], [10.136, 9.772, 17.734], [1.057, 8.019, 23.28], [2.202, 9.768, 22.854], [10.113, 4.519, 21.756], [4.645, 2.599, 17.697], [8.746, 8.021, 23.23], [8.746, 1.02, 23.228], [4.526, 4.546, 19.613], [0.49, 7.802, 17.702], [4.864, 1.022, 21.752], [5.886, 1.003, 17.917], [5.975, 9.772, 21.464], [5.478, 0.996, 15.781], [8.697, 6.273, 21.27], [7.291, 1.074, 19.433], [5.869, 4.412, 16.498], [4.544, 9.814, 17.664], [5.362, 7.954, 12.155], [7.69, 10.474, 14.796], [2.126, 10.613, 16.42], [10.421, 10.013, 7.409], [9.262, 6.242, 14.841], [1.222, 9.086, 13.763], [1.324, 5.539, 11.346], [0.336, 7.936, 15.78], [9.734, 6.112, 17.626], [2.32, 2.17, 13.343], [2.111, 8.25, 18.877], [9.48, 2.779, 12.465]]}, "run_times": ["melt and quench of 2 cells with the learned potential PET-MAD, 64 runs (158 atoms): 1,939 to 5,186 s each on 4 vCPUs (AMD EPYC, Intel Xeon).", "r²SCAN relaxation, 123 runs (158 atoms): 122 to 1,612 s each on 16 vCPUs (AMD EPYC, Intel Xeon).", "HSE06 single point, 4 runs (158 atoms): 371 to 1,193 s each on 16 vCPUs (AMD EPYC, Intel Xeon)."]}